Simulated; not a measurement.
{"property": "core-level binding energies and their shifts (XPS)", "surface": "bare Ru(0001)", "species": "Br (bromine atom), adsorbed whole. It is bonded to 3 Ru of the surface, in a hollow with no atom of the next layer beneath it.", "structure_from": "r²SCAN+rVV10 in our DFT code relaxed it, after a search with a learned potential. It's the lowest structure found in which the adsorbate stays whole, and its reactions, which may lead lower, weren't searched for. In that functional it lies at -3.97 eV from the clean slab and the free adsorbate.", "series": ["Core levels after adsorption of single atoms on bare Ru(0001), changing the element", "Core levels after adsorption of Br on the close-packed faces of bare metals, changing the metal", "Core levels after adsorption of Br on the metals, nitrides and oxides that meet in selective deposition, changing the surface", "Core levels after adsorption of Br on Ru(0001), changing how the surface is ended"], "slab": "The slab was cut from the bulk crystal, with 4 atomic layers. The lowest 2 are held at the bulk's places. Here its cell has 64 Ru and Br in all, on 1.01 nm², which makes 0.99 of the added species per nm².", "definition": "A binding energy is the energy that takes one electron out of that atom's core shell, with the other electrons relaxed and the nuclei held, as in the main line of an X-ray photoelectron spectrum (XPS). It counts from the Fermi level. For a shift from a gas, the clean face's work function is added. A shift is this line less the other, so that a positive one is a higher binding energy. Its initial-state part is the change in the depth of the shell's Kohn–Sham level without a hole, and its final-state part is the rest, which is negative where the hole is better screened. Satellites, multiplets and vibrations are left out.", "method": "Plane-wave PAW DFT in VASP 6.6.1, in r²SCAN, RPBE and PBEsol, all on that one structure, with a cutoff of 450 eV, real-space projectors, Gaussian smearing of 0.15 eV, a shifted 3×3 mesh, and the Coulomb kernel cut off across the vacuum. The PAW files are Ru and Br_GW. Each energy is the difference of two self-consistent total energies, with and without the hole (ΔSCF). The hole is spherical and has no spin, and the rest of the core is frozen. The runs have no spin. The electron goes to the Fermi level. Our own classical correction, for a charge and its mirror image with the calculated dipole, takes out the repulsion of the hole's periodic images. Charges are Bader's, from critic2, and count the hole's own. They're only a rough guide to a shift, since a hole makes its atom's basin swell, and the border between two atoms of one element moves easily. So a species' gain of Bader electrons overstates what the hole draws from the slab, most of all where its atom is bonded to the surface. A bond here is a distance within about 0.4 Å of the sum of two covalent radii.", "scale": "The calculation gives only differences, so each functional is made to match one measured line of each element, which no shift depends on: Br 3d5/2 at 77.36 eV in HBr gas (as given by Beach, 1985); Ru 3d5/2 at 280 eV from the Fermi level in ruthenium (as given by the X-Ray Data Booklet).", "known_errors": "Our lab check was on faces of metals, clean and with atoms or small molecules. r²SCAN missed 19 measured shifts of the substrate's own top atoms by 0.07 eV on average, or 20% of their mean size (RPBE by 0.06 eV and PBEsol by 0.06 eV), and by 0.1 at most, and had the right sign in 15 of the 15 of 0.2 eV or more. It missed 34 binding energies by 0.20 eV on average, or 0.05% (RPBE by 0.26 eV and PBEsol by 0.27 eV), and by 0.7 at most. In a change of those from one species or surface to another it missed by 0.29 eV, or 23% of the changes' mean size. That met our own marks. On the molecules by which we chose the PAW files, r²SCAN's shifts differed on average from those of all-electron PySCF, whose whole core relaxes, by 0.08 eV for Br (3%; 4 molecules; 0.01 eV in the final-state part alone) and 0.34 eV for Ru (5%; 3 molecules; 0.07 eV in the final-state part alone). In tests on Al, Cu or Ru, a line moved by 0.02 eV on average and 0.07 at most with the holes twice as far apart, at the same coverage (6 holes, in PBEsol); by 0.01 eV on average and 0.02 at most with a finer k-mesh (6 holes, in PBEsol); by 0.04 eV on average and 0.14 at most with a cutoff of 600 eV and exact projectors (6 holes, in r²SCAN). At the top of a tall species the holes' distance moved one by 0.11 eV. No thicker slab of a metal was tested. No shift of a surface species from a free molecule was checked against measurements, and such a one also has the error of the face's vacuum level. The lines are for this coverage, and include the field of the species in the other cells. In three PBEsol tests outside metals, a quarter of the coverage moved a line by 0.14 to 0.37 eV, or 14 to 27% of the species' change to the vacuum level. A line also depends on its structure: bonds 0.02 Å shorter moved one molecule's Hf 4f by 0.22 eV.", "substrate": {"about": "Its own lines are of a hole in a supercell of 96 atoms of the bulk crystal, at the slab's calculated lattice. The scales' crystals have lattices of their own, so even a pure metal's line can differ a little from the one that sets its scale.", "binding_energy_eV": {"Ru 3d5/2": {"r²SCAN": 279.99, "RPBE": 280.0, "PBEsol": 279.99}}, "clean_face's_work_function_eV": {"r²SCAN": 5.05, "RPBE": 4.87, "PBEsol": 5.17}, "work_function_with_the_species_in_r²SCAN_eV": 4.9}, "lines": [{"line": "Br 3d5/2", "atom": "Br1", "which_is": "Br, bonded to 3 Ru of the surface", "atoms_like_it_with_itself": 1, "bond_lengths_ang": {"surface Ru": [2.58, 2.59, 2.59]}, "height_over_the_clean_face's_outermost_heavy_atom_ang": 2.1, "binding_energy_eV": {"r²SCAN": 69.3, "RPBE": 69.4, "PBEsol": 69.4}, "shifts": [{"from": "free HBr's Br bonded to H", "eV": {"r²SCAN": -3.02, "RPBE": -3.09, "PBEsol": -2.79}, "initial-state_part_in_r²SCAN_eV": 1.09, "final-state_part_in_r²SCAN_eV": -4.11}], "in_r²SCAN": {"bader_charge_without_and_with_the_hole_e": [-0.35, 0.04], "species'_gain_of_bader_electrons_with_the_hole": 0.61, "correction_for_the_hole's_images_already_included_eV": -0.01}}, {"line": "Ru 3d5/2", "atom": "Ru2", "which_is": "surface Ru bonded to 9 Ru, and to Br of the species", "atoms_like_it_with_itself": 3, "bond_lengths_ang": {"Ru": "2.58 to 2.73", "species Br": [2.59]}, "height_over_the_clean_face's_outermost_heavy_atom_ang": 0.0, "binding_energy_eV": {"r²SCAN": 279.71, "RPBE": 279.72, "PBEsol": 279.75}, "shifts": [{"from": "the substrate's own line", "eV": {"r²SCAN": -0.29, "RPBE": -0.27, "PBEsol": -0.25}, "initial-state_part_in_r²SCAN_eV": -0.23, "final-state_part_in_r²SCAN_eV": -0.06}], "in_r²SCAN": {"bader_charge_without_and_with_the_hole_e": [0.04, -0.24], "correction_for_the_hole's_images_already_included_eV": 0.0}}], "agreement_of_the_functionals": {"shifts_whose_sign_they_agree_on": 2, "shifts_whose_sign_they_disagree_on": 0, "their_mean_span": "0.17 eV, or 10% of the shifts' mean size"}, "clean_face's_top_atoms'_binding_energies_in_r²SCAN_eV": ["Ru bonded to 9 Ru, 0.0 Å deep: 279.65", "Ru bonded to 12 Ru, 2.0 Å deep: 280.16"], "structure": {"about": "In Å, with z along the outward normal. The atoms with lines are numbered, and the rest of the species and the slab's nearest atoms follow.", "cell_ang": [[10.788, 0.0, 0.0], [-5.394, 9.343, 0.0], [0.0, 0.0, 19.0]], "atoms": ["Br1 0.00 0.00 0.00", "Ru2 0.01 -1.57 -2.06", "Ru -1.34 -0.79 -4.12", "Ru 0.01 -3.13 -4.12", "Ru -1.35 0.78 -2.06", "Ru 1.37 -0.79 -4.13", "Ru 1.36 0.78 -2.06", "Ru 1.36 -3.91 -2.08", "Ru -1.35 -3.91 -2.08", "Ru 2.74 -1.58 -2.08", "Ru -2.72 -1.58 -2.08"]}, "run_times": ["the ground state of a slab in VASP, in PBEsol and then RPBE and then r²SCAN (65 atoms): 1,421 s on 16 vCPUs (AMD EPYC).", "a core hole of a slab in VASP, in PBEsol and then RPBE and then r²SCAN, 2 runs (65 atoms): 746 to 1,469 s each on 16 vCPUs (AMD EPYC)."]}